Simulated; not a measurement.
{"formula": "LiCu2F5", "space_group": "Cmcm", "property": "relaxed structure and formation energy", "method": {"name": "r²SCAN+U (U = 3 eV on Cu)", "program": "dft", "known_error": "On oxides, oxysalts and halides of mono- and divalent Cu in our tests, each left out of the fit of its elements' energies, it missed measured formation enthalpies by 0.02 eV per atom on average. Its competing phases and elements may have used any of our builds. Put on one zero, their energies agreed within 0.13 meV per atom in nine of ten, but about one magnetic run in fifty ended in another state."}, "notes": ["The hull is built from a list of measured and predicted phases of these elements, in the same method. Most of those were relaxed by a learned potential and then loosely by DFT, which in a few left the potential's cell as it was.", "The energies of the metals with a U, and of O₂, F₂ and Cl₂, each have a shift that is fitted to measured formation enthalpies.", "A label such as F1 counts that element's sites, in the structure's order.", "The formation energy is relative to bcc Li, Cu's fitted energy and F₂'s fitted energy.", "Its gap is called direct or indirect in the zone of the magnetic cell, which is twice as large as the crystal's primitive cell and folds its bands.", "In our tests on five chlorides and bromides, the gap in r²SCAN with a U was up to 1.5 eV too narrow. We have tested no fluoride, whose gap may be several eV too narrow.", "r²SCAN+U can choose the wrong magnetic order, or give one to a crystal that really has none."], "caution": "Some of these results are doubtful; see the notes after them.", "structure": {"cell": {"a": 3.827, "b": 10.242, "c": 9.748}, "sites": [["Li", "4c", 0, 0.1968, 0.25], ["Cu", "8f", 0, 0.134, 0.5704], ["F", "4c", 0, 0.7843, 0.25], ["F", "8f", 0, 0.0719, 0.111], ["F", "8f", 0, 0.3329, 0.0729]], "relaxed_in": "r²SCAN+U (U = 3 eV on Cu)", "before_relaxation": {"source": "a calculated one from the Materials Project", "space_group": "Cmcm", "cell": {"a": 3.873, "b": 10.448, "c": 9.889}, "sites": [["Li", "4c", 0, 0.195, 0.25], ["Cu", "8f", 0, 0.1339, 0.5691], ["F", "4c", 0, 0.7807, 0.25], ["F", "8f", 0, 0.0651, 0.1103], ["F", "8f", 0, 0.3252, 0.0692]]}}, "values": {"formation_energy_eV_per_atom": -2.158, "energy_above_hull_meV_per_atom": 46, "band_gap_eV": 2.87, "gap_is_direct": false, "least_direct_gap_eV": 2.92, "density_g_per_cm3": 3.98, "volume_Å3_per_atom": 11.94, "magnetic_order": "antiferromagnetic", "kind_of_order_is_decided_in_this_method": true, "net_moment_μB_per_formula_unit": 0.0, "dimensions_of_bonding": 3, "is_polar": false, "nearest_neighbours_Å": {"Li–F": 1.86, "Cu–F": 1.88}, "neighbours": {"Li": "6 F (2 at 1.86, 2 at 2.11 and 2 at 2.22 Å, the nearest two 93° apart)", "Cu": "6 F (5 at 1.88 to 2.15 and 1 at 2.47 Å) [CuF₆ octahedron, uneven bonds, angles 75 to 105°]", "F1": "2 Cu at 1.94 Å and 2 Li at 2.11 Å", "F2": "1 Li at 1.86 Å and 2 Cu at 1.88 and 2.15 Å", "F3": "3 Cu (2 at 1.94 and 1 at 2.47 Å, the nearest two 160° apart) and 1 Li at 2.22 Å"}, "shortest_distances_of_other_pairs_Å": {"Cu–Cu": 3.07, "Li–Cu": 3.12, "Li–Li": 3.83}, "lowest_mixture_of_other_formulas": [{"formula": "CuF2", "space_group": "P2_1/c", "share_of_atoms": 0.75, "formation_energy_eV_per_atom": -1.878, "structure_is_from": "the Materials Project"}, {"formula": "LiF", "space_group": "Fm-3m", "share_of_atoms": 0.25, "formation_energy_eV_per_atom": -3.182, "structure_is_from": "the Materials Project"}], "energy_above_that_mixture_meV_per_atom": 46}, "notes_on_the_results": {"notes": ["DFT reaches this structure both by itself and after a learned potential has taken the relaxation's first steps. No distortion of lower symmetry was looked for, except any that an order of spins or orbitals brings, so the crystal may be unstable against one.", "Through its 6 F, Li shares edges with 6 Cu, and corners with 2 Li (Li–F–Li 130°) and 2 Cu. Through its 6 F, Cu shares edges with 3 Li and 3 Cu, and corners with 1 Li and 3 Cu (Cu–F–Cu 129 to 160°).", "Learned potentials relaxed some other structures of this formula and put them higher, and DFT didn't calculate them, so one may still be lower.", "Occupations of the d shells' natural orbitals, out of 1 for each spin, with U = 3 eV on Cu: Cu, majority 1.00 × 2, 0.99 × 3 and minority 1.00 × 2, 0.99 × 2, 0.21.", "The electrons with a U may settle in several states, and this is the lowest that a search found in this cell."]}, "run_times": {"relaxation_and_ground_state": ["The learned potential PET-MAD, first guess at the structure, which DFT may not use (16 atoms): 14 s on 4 vCPUs (AMD EPYC).", "r²SCAN+U single point, 18 runs: from 6 s (16 atoms, 30 k-points, light settings) to 33 s (32 atoms, 20 k-points, spin-polarised, light settings) on 4 vCPUs (Intel Xeon), summing to 6.6 min.", "r²SCAN+U single point, 6 runs (spin-polarised): from 10 s (32 atoms, 24 k-points, light settings) to 48 s (32 atoms, 96 k-points) on 16 vCPUs (Intel Xeon), summing to 2.0 min.", "r²SCAN+U search for the lowest filling of the orbitals, 3 runs (spin-polarised, light settings): from 29 s (32 atoms, 6 k-points) to 3.7 min (16 atoms, 12 k-points) on 4 vCPUs (Intel Xeon), summing to 7.5 min.", "r²SCAN+U relaxation, 2 runs (spin-polarised): 13 s (16 atoms, 48 k-points, 8 steps) and 41 s (32 atoms, 36 k-points, 7 steps) on 16 vCPUs (Intel Xeon).", "r²SCAN+U relaxation (16 atoms, 30 k-points, spin-polarised, 6 steps): 31 s on 4 vCPUs (Intel Xeon).", "r²SCAN+U single point with band energies, 2 runs (32 atoms, 96 k-points, spin-polarised): 35 s (bands at 16 k-points) and 46 s (bands at 76 k-points) on 16 vCPUs.", "Together these used 2.1 vCPU-hours."]}}